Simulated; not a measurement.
{"formula": "CsKMn2Cl6", "space_group": "C2/c", "property": "relaxed structure and formation energy", "method": {"name": "r²SCAN+U+rVV10 (U = 1.7 eV on Mn)", "program": "dft", "known_error": "On oxides and halides with a U in our tests, it missed measured formation enthalpies by 0.03 eV per atom and volumes by 2% on average. Its competing phases and elements may have used any of our builds. Put on one zero, their energies agreed within 0.13 meV per atom in nine of ten, but about one magnetic run in fifty ended in another state."}, "notes": ["A learned potential took the relaxation's first steps, and DFT finished it. No distortion of lower symmetry was looked for, except any that an order of spins or orbitals brings, so the crystal may be unstable against one.", "The hull is built from a list of measured and predicted phases of these elements, in the same method. Most of those were relaxed by a learned potential and then loosely by DFT, which in a few left the potential's cell as it was.", "The energies of the metals with a U, and of O₂, F₂ and Cl₂, each have a shift that is fitted to measured formation enthalpies.", "A label such as Cl1 counts that element's sites, in the structure's order.", "The formation energy is relative to bcc Cs, bcc K, Mn's fitted energy and Cl₂'s fitted energy.", "Our list of phases has no other structure of this formula, so none was compared.", "In our tests on five chlorides and bromides, the gap in r²SCAN with a U was up to 1.5 eV too narrow.", "r²SCAN+U+rVV10 can choose the wrong magnetic order, or give one to a crystal that really has none."], "structure": {"cell": {"a": 14.17, "b": 12.64, "c": 7.331, "beta": 103.79}, "sites": [["Cs", "4e", 0, 0.1844, 0.25], ["K", "4e", 0, 0.6042, 0.25], ["Mn", "8f", 0.2185, 0.092, 0.7577], ["Cl", "8f", 0.1132, 0.4148, 0.1573], ["Cl", "8f", 0.1417, 0.0284, 0.0027], ["Cl", "8f", 0.1617, 0.2612, 0.6684]], "relaxed_in": "r²SCAN+U+rVV10 (U = 1.7 eV on Mn)", "before_relaxation": {"source": "a calculated one from the Alexandria database", "space_group": "C2/c", "cell": {"a": 14.185, "b": 13.486, "c": 7.524, "beta": 103.28}, "sites": [["Cs", "4e", 0, 0.1846, 0.25], ["K", "4e", 0, 0.5981, 0.25], ["Mn", "8f", 0.2152, 0.0883, 0.7698], ["Cl", "8f", 0.1168, 0.4122, 0.1579], ["Cl", "8f", 0.1468, 0.0242, 0.0168], ["Cl", "8f", 0.1471, 0.2409, 0.682]]}}, "values": {"formation_energy_eV_per_atom": -1.852, "energy_above_hull_meV_per_atom": 98, "band_gap_eV": 4.79, "gap_is_direct": true, "least_direct_gap_eV": 4.79, "density_g_per_cm3": 2.58, "volume_Å3_per_atom": 31.88, "magnetic_order": "antiferromagnetic", "kind_of_order_is_decided_in_this_method": true, "net_moment_μB_per_formula_unit": 0.0, "dimensions_of_bonding": 3, "is_polar": false, "nearest_neighbours_Å": {"Mn–Cl": 2.32, "K–Cl": 3.03, "Cs–Cl": 3.47}, "neighbours": {"Cs": "8 Cl (2 at 3.47, 2 at 3.50 and 4 at 3.60 Å)", "K": "6 Cl (2 at 3.03, 2 at 3.04 and 2 at 3.05 Å) [KCl₆ octahedron, angles 76 to 112°]", "Mn": "4 Cl (2 at 2.32, 1 at 2.45 and 1 at 2.46 Å) [MnCl₄ tetrahedron, angles 99 to 115°]", "Cl1": "1 Mn at 2.32 Å, 2 K at 3.04 and 3.05 Å and 1 Cs at 3.47 Å", "Cl2": "2 Mn at 2.45 and 2.46 Å (125° apart) and 2 Cs at 3.60 Å", "Cl3": "1 Mn at 2.32 Å, 1 K at 3.03 Å and 1 Cs at 3.50 Å"}, "lowest_mixture_of_other_formulas": [{"formula": "CsMnCl3", "space_group": "R-3m", "share_of_atoms": 0.5, "formation_energy_eV_per_atom": -1.982, "structure_is_from": "the Materials Project"}, {"formula": "KMnCl3", "space_group": "Pnma", "share_of_atoms": 0.5, "formation_energy_eV_per_atom": -1.919, "structure_is_from": "the Materials Project"}], "energy_above_that_mixture_meV_per_atom": 98}, "notes_on_the_results": {"notes": ["Through its 4 Cl, Mn shares corners with 2 Mn (Mn–Cl–Mn 125°). That count leaves out Cs and K.", "Occupations of the d shells' natural orbitals, out of 1 for each spin, with U = 1.7 eV on Mn: Mn, majority 1.00 × 2, 0.99 × 3 and minority 0.08, 0.07, 0.06, 0.03 × 2.", "The band gap is direct, at Γ."]}, "run_times": {"relaxation_and_ground_state": ["The learned potential PET-OMat, first guess at the structure, which DFT may not use (20 atoms): 8 s on 4 vCPUs (Intel Xeon).", "r²SCAN+U+rVV10 single point, 15 runs (spin-polarised): from 8 s (20 atoms, 18 k-points, light settings) to 44 s (20 atoms, 75 k-points) on 16 vCPUs, summing to 4.6 min.", "r²SCAN+U+rVV10 relaxation (20 atoms, 18 k-points, spin-polarised, 7 steps): 36 s on 16 vCPUs (Intel Xeon).", "r²SCAN+U+rVV10 single point with band energies, 2 runs (20 atoms, 75 k-points, spin-polarised): 44 s (bands at 21 k-points) and 2.0 min (bands at 58 k-points) on 16 vCPUs (Intel Xeon).", "Together these used 2.1 vCPU-hours."]}}